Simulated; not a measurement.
{"formula": "C20H15I2NO", "space_group": "P-1", "property": "Bader charges", "method": {"name": "r²SCAN+rVV10, with Bader's analysis of the density", "program": "our DFT code", "known_error": "In our tests on over 100 crystals, our DFT code's and VASP's mean charges of an element differed by 0.01 e in the median, and by about 0.3 e at most, in perchlorates, where our DFT code's match a calculation with all the electrons."}, "notes": ["Sites are numbered by element in the order of the structure's list, and are given only where an element's atoms differ by 0.05 e or more.", "A Bader charge is not an oxidation state: in a salt it's usually smaller, and in an alloy it also counts how the atoms share the space.", "Our own script averages the atoms' charges, and gives any maximum of the density on a bond between two like atoms of a non-metal or metalloid to those atoms.", "The values leave out spin–orbit coupling.", "The remaining notes are on the crystal's structure and ground state.", "In a crystal of molecules, the gap in r²SCAN+rVV10 was typically 35 to 45% narrower than by G₀W₀ in our tests."], "values": {"mean_charges_e": {"C": 0.07, "H": 0.06, "O": -1.23, "N": -1.27, "I": 0.12}, "charges_of_unlike_sites_e": {"C1": -0.01, "C2": -0.02, "C3": -0.01, "C4": -0.27, "C5": -0.03, "C6": -0.04, "C7": -0.04, "C8": 0.39, "C9": -0.01, "C10": -0.02, "C11": -0.04, "C12": 0.01, "C13": -0.04, "C14": -0.02, "C15": -0.01, "C16": -0.25, "C17": -0.05, "C18": 0.0, "C19": 0.31, "C20": 1.5, "H1": 0.06, "H2": 0.09, "H3": 0.04, "H4": 0.05, "H5": 0.06, "H6": 0.07, "H7": 0.06, "H8": 0.04, "H9": 0.09, "H10": 0.07, "H11": 0.04, "H12": 0.06, "H13": 0.03, "H14": 0.04, "H15": 0.1, "I1": 0.15, "I2": 0.09}, "mean_basin_volumes_Å3": {"C": 10.9, "H": 7.0, "O": 16.7, "N": 10.6, "I": 45.9}}, "structure": {"cell": {"a": 8.967, "b": 10.283, "c": 10.799, "alpha": 95.24, "beta": 102.2, "gamma": 106.45}, "sites": [["C", "2i", 0.0532, 0.2019, 0.2095], ["C", "2i", 0.0705, 0.4006, 0.3545], ["C", "2i", 0.0951, 0.6427, 0.6663], ["C", "2i", 0.1133, 0.8382, 0.8154], ["C", "2i", 0.1449, 0.3213, 0.2941], ["C", "2i", 0.1526, 0.9705, 0.4114], ["C", "2i", 0.1651, 0.8743, 0.3181], ["C", "2i", 0.189, 0.762, 0.7517], ["C", "2i", 0.1993, 0.3849, 0.9743], ["C", "2i", 0.2252, 0.5185, 0.0321], ["C", "2i", 0.2398, 0.9868, 0.5378], ["C", "2i", 0.2569, 0.3612, 0.8676], ["C", "2i", 0.2656, 0.795, 0.3517], ["C", "2i", 0.3073, 0.6284, 0.9819], ["C", "2i", 0.34, 0.9076, 0.5722], ["C", "2i", 0.3405, 0.4719, 0.8191], ["C", "2i", 0.3521, 0.8115, 0.4781], ["C", "2i", 0.365, 0.6066, 0.8738], ["C", "2i", 0.4309, 0.9224, 0.7093], ["C", "2i", 0.45, 0.7272, 0.82], ["H", "2i", 0.0757, 0.0335, 0.3861], ["H", "2i", 0.1123, 0.1418, 0.1617], ["H", "2i", 0.0981, 0.862, 0.2192], ["H", "2i", 0.1415, 0.4956, 0.4182], ["H", "2i", 0.1551, 0.5839, 0.6179], ["H", "2i", 0.1353, 0.2984, 0.0127], ["H", "2i", 0.1798, 0.5359, 0.1154], ["H", "2i", 0.2305, 0.0625, 0.6103], ["H", "2i", 0.2741, 0.3518, 0.3096], ["H", "2i", 0.2364, 0.2572, 0.8226], ["H", "2i", 0.2778, 0.7208, 0.2795], ["H", "2i", 0.3262, 0.7333, 0.025], ["H", "2i", 0.4311, 0.7503, 0.5047], ["H", "2i", 0.4326, 0.0173, 0.765], ["H", "2i", 0.4455, 0.0756, 0.2839], ["O", "2i", 0.4059, 0.2446, 0.1753], ["N", "2i", 0.3588, 0.8044, 0.7693], ["I", "2i", 0.2447, 0.0069, 0.9604], ["I", "2i", 0.4139, 0.4267, 0.6516]], "relaxed_in": "r²SCAN+rVV10", "starting_structure": "a measured one from the Crystallography Open Database"}, "ground_state": {"method": "r²SCAN+rVV10", "program": "our DFT code", "energy_above_hull_meV_per_atom": 236, "magnetic_order": "none"}, "notes_on_the_results": {"notes": ["The basins leave out 4% of the cell, where the density is under 0.001 electrons per bohr³."]}, "run_times": {"this_property": ["Our DFT code, r²SCAN+rVV10 single point with Bader charges (78 atoms, 48 k-points): 47 s on 16 vCPUs (AMD EPYC)."]}}